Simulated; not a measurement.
{"material": "amorphous SiO₂/largely crystalline HfO₂ with an oxide layer of 50% Be and 50% Ge", "family": "dipole layers between amorphous silica and largely crystalline hafnia", "design": {"dopant": "Be", "codopant": "Ge", "share": 50}, "added_cations_1e14_per_cm2": {"Be": 3.63, "Ge": 3.63}, "method": "Learned potentials made this structure. NEP89 quenched the two films, and PET-MAD relaxed them, and then, with every mass set to 25 u, melted the middle of the stack at 5000 K, held it at 3200 K for 4.5 ps, cooled it to 1400 K in 9 ps and then to 100 K, and relaxed it. r²SCAN at 500 eV (PAW, Γ point, dipole correction) then relaxed it for up to 12 steps, towards 0.12 eV/Å. Atoms tagged 0 stayed where the potentials put them, and those tagged 2 moved as one body. The undoped stacks' and crystalline oxides' values were calculated beforehand in the DFT code, with the same PAW files. A threshold shift is the vacuum step of a blank, which is the same stack with a layer of HfO₂, less this stack's.", "check_against_measurements": "This method missed its check: for six elements, differences between mean shifts were 0.32 V off, where 0.25 was allowed and predicting no change gives 0.44. That supports a large change's direction, and not its size. The other quantities are unchecked. No measured shift was compared for Be. No measured shift was compared for Ge.", "limits": "There is no silicon channel, gate metal or fixed charge, and the layer was put at the interface by hand. The potentials have no explicit long-range electrostatics. PET-MAD's energies favour large dipoles more than r²SCAN's do, so it probably exaggerates differences between layers. The slab's free faces can set its gap. The melt's height is fixed by an assumed volume for each oxide, which the added thickness mostly repeats.", "note": "This is one small glass. Its step scatters from glass to glass by 0.6 to 1.2 V, depending on the layer, so only the mean of many is a prediction. A state's shares are as the DFT code divides it among the atoms, and another division would give other shares.", "zero_of_the_shifts": "The blank only adds HfO₂ to HfO₂, which should shift nothing, yet its vacuum step lies 0.26 ± 0.05 V from that of the stack with no layer, for an unknown cause. So the zero of these shifts is unsure by about that much, and those from the blank were mostly more negative than the measured ones.", "threshold_shift_of_all_cells_V": {"mean": 0.158, "standard_error": 0.072, "cells": 126, "mean_from_the_stack_with_no_layer": 0.423}, "r2SCAN": {"vacuum_step_hafnia_less_silica_eV": -0.506, "slab_gap_eV": 3.543, "highest_filled_state_shares": {"O": 0.95, "Si": 0.0, "Hf": 0.05, "Ge": 0.0, "Be": 0.0}, "lowest_empty_state_shares": {"O": 0.58, "Si": 0.03, "Hf": 0.1, "Ge": 0.26, "Be": 0.03}, "threshold_shift_V": -1.113, "largest_force_left_eV_per_angstrom": 0.19, "dopants": {"Be": {"effective_coordination_number": 3.21, "oxygen_bond_angstrom": 1.566, "share_of_its_oxygens_on_Si": 0.08, "share_of_its_oxygens_on_Hf": 0.92}, "Ge": {"effective_coordination_number": 4.18, "oxygen_bond_angstrom": 1.793, "share_of_its_oxygens_on_Si": 0.2, "share_of_its_oxygens_on_Hf": 0.67}}, "Si_O_Si_bridges": 44, "oxygens_on_one_Si": 8, "O_O_bonds": 0}, "structure_from_the_learned_potentials": {"cell_angstrom": [10.5, 10.5, 29.0], "elements": "O O O O O O Si Si O Si Si O Si Si O O O Si O O O O O Si O Si O O O O O O Si O O Si Si Si O Si O O O O Si O O O Si O O Si Si Si O Si O O O Si O Si O O O Si O O O Si O O O Hf O Hf O O Hf O O O O O Hf Hf O O O O O O Hf O Hf O O O O Hf O O O O O O Hf Hf Hf Hf O O Hf O O O Hf Hf O O O Hf O O O Hf Hf Hf O Hf O O O Hf Hf O O Hf O O O O O Hf O O O Ge O O O Ge O O Ge Ge O Be Be Be O O Be O", "tags": "01001011010111000000111110000110010111011001010100001110001000111111111121122112221212221211211211112221111212112222212221212222212112111211211111111111111111111111", "positions_angstrom": [[6.141, 8.973, 7.648], [1.533, 5.57, 12.515], [9.391, 1.949, 9.408], [10.166, 5.298, 6.602], [0.917, 7.823, 10.24], [6.963, 2.756, 8.76], [8.349, 3.204, 9.527], [8.078, 2.018, 14.996], [1.742, 6.793, 5.83], [4.354, 8.763, 10.866], [8.683, 5.002, 7.208], [8.712, 0.533, 11.409], [8.987, 2.021, 12.026], [1.381, 8.538, 11.624], [5.403, 3.307, 6.802], [3.148, 7.397, 8.007], [1.824, 9.548, 8.331], [3.17, 6.574, 6.602], [3.683, 3.306, 8.78], [4.172, 9.455, 9.397], [4.905, 9.774, 12.032], [7.572, 4.929, 13.609], [0.117, 2.102, 12.08], [3.046, 2.686, 10.085], [6.717, 5.427, 11.011], [0.199, 6.823, 6.352], [8.494, 9.266, 6.924], [4.538, 7.1, 5.873], [6.724, 8.22, 5.352], [2.029, 1.419, 10.186], [3.622, 3.898, 13.03], [7.877, 6.436, 6.986], [0.592, 8.653, 8.918], [2.126, 3.82, 10.802], [10.077, 9.801, 9.401], [9.024, 0.411, 9.83], [0.094, 6.28, 12.842], [4.995, 10.37, 13.545], [7.638, 0.006, 9.162], [7.681, 5.837, 12.282], [0.456, 7.854, 12.751], [3.407, 5.007, 6.853], [8.854, 4.558, 8.781], [9.295, 5.928, 11.923], [5.357, 8.448, 6.291], [4.55, 7.538, 14.119], [4.016, 9.436, 6.633], [2.554, 1.516, 12.79], [8.147, 7.855, 6.142], [7.968, 3.675, 6.522], [6.979, 1.038, 6.815], [7.304, 10.127, 7.635], [1.393, 1.176, 11.696], [5.347, 5.934, 10.266], [5.068, 1.485, 13.411], [4.506, 4.257, 7.769], [0.11, 7.644, 7.754], [5.345, 5.358, 8.682], [5.342, 7.545, 10.46], [3.329, 9.028, 8.081], [9.567, 7.525, 5.374], [6.842, 2.643, 7.15], [8.31, 3.25, 11.154], [6.912, 0.323, 19.893], [2.978, 8.273, 11.599], [3.947, 2.347, 12.622], [4.329, 2.355, 11.046], [6.085, 7.269, 17.76], [3.988, 5.54, 11.08], [2.805, 4.794, 11.892], [10.139, 5.992, 14.409], [1.069, 10.108, 11.769], [10.394, 3.553, 23.646], [3.247, 9.077, 18.203], [0.151, 5.368, 19.81], [10.392, 10.244, 22.12], [5.142, 9.125, 21.833], [5.785, 2.649, 18.304], [5.502, 6.562, 19.603], [5.141, 6.403, 21.634], [5.143, 3.874, 21.824], [6.89, 3.554, 23.643], [10.437, 1.176, 17.936], [8.642, 9.129, 21.827], [4.974, 1.152, 19.504], [6.892, 4.992, 22.114], [10.394, 6.36, 23.586], [10.39, 1.11, 23.597], [9.749, 5.516, 16.947], [1.641, 9.124, 21.829], [1.784, 5.939, 17.603], [3.721, 7.58, 19.45], [1.641, 7.651, 23.217], [3.283, 10.414, 19.919], [5.324, 3.416, 16.464], [8.643, 3.879, 21.831], [1.212, 3.251, 17.526], [1.031, 0.637, 15.223], [3.53, 2.448, 15.788], [6.848, 9.107, 18.468], [5.15, 1.153, 21.636], [8.642, 6.406, 21.631], [3.389, 8.8, 23.648], [8.537, 10.027, 18.032], [2.541, 0.378, 17.417], [8.994, 3.205, 15.633], [8.405, 5.072, 15.441], [1.642, 2.405, 23.222], [10.07, 4.016, 18.504], [5.141, 7.653, 23.22], [6.932, 4.742, 16.934], [8.233, 2.098, 13.407], [10.394, 4.99, 22.114], [3.392, 6.357, 23.589], [1.646, 6.401, 21.631], [10.39, 8.801, 23.644], [3.392, 10.238, 22.119], [10.037, 10.423, 16.464], [6.891, 6.36, 23.588], [6.892, 8.802, 23.646], [8.643, 1.158, 21.636], [1.494, 1.293, 19.413], [1.644, 3.872, 21.827], [7.159, 7.357, 12.703], [3.393, 3.551, 23.644], [3.393, 4.99, 22.114], [8.641, 7.656, 23.216], [5.144, 2.406, 23.218], [3.394, 1.109, 23.589], [8.927, 1.091, 19.451], [1.638, 1.151, 21.639], [6.586, 4.889, 19.787], [4.958, 5.482, 15.802], [6.892, 10.244, 22.121], [0.616, 6.831, 16.053], [0.008, 10.47, 20.077], [6.221, 9.582, 14.278], [8.642, 2.406, 23.223], [3.365, 5.16, 20.008], [0.08, 2.624, 19.92], [6.896, 1.111, 23.596], [2.359, 5.134, 15.322], [1.436, 8.311, 18.561], [1.822, 6.627, 19.557], [2.174, 7.573, 14.827], [3.852, 4.236, 17.753], [3.756, 8.08, 16.476], [2.346, 4.356, 16.895], [3.662, 10.182, 14.633], [5.154, 10.125, 18.114], [8.327, 3.023, 18.757], [2.635, 0.95, 15.73], [10.211, 8.478, 16.214], [8.533, 0.557, 15.452], [3.61, 6.505, 15.339], [6.344, 7.811, 14.162], [3.31, 2.418, 19.575], [6.951, 3.78, 18.73], [3.364, 8.668, 15.002], [6.222, 6.24, 16.593], [7.162, 6.964, 15.461], [6.554, 2.338, 15.429], [3.568, 3.869, 19.242], [6.708, 8.052, 20.074]]}, "structure_after_r2SCAN": {"cell_angstrom": [10.5, 10.5, 29.0], "elements": "O O O O O O Si Si O Si Si O Si Si O O O Si O O O O O Si O Si O O O O O O Si O O Si Si Si O Si O O O O Si O O O Si O O Si Si Si O Si O O O Si O Si O O O Si O O O Si O O O Hf O Hf O O Hf O O O O O Hf Hf O O O O O O Hf O Hf O O O O Hf O O O O O O Hf Hf Hf Hf O O Hf O O O Hf Hf O O O Hf O O O Hf Hf Hf O Hf O O O Hf Hf O O Hf O O O O O Hf O O O Ge O O O Ge O O Ge Ge O Be Be Be O O Be O", "tags": "01001011010111000000111110000110010111011001010100001110001000111111111121122112221212221211211211112221111212112222212221212222212112111211211111111111111111111111", "positions_angstrom": [[6.141, 8.973, 7.648], [1.848, 5.613, 12.607], [9.391, 1.949, 9.408], [10.166, 5.298, 6.602], [0.949, 7.841, 10.244], [6.963, 2.756, 8.76], [8.352, 3.2, 9.543], [8.309, 1.884, 15.036], [1.742, 6.793, 5.83], [4.445, 8.737, 10.845], [8.683, 5.002, 7.208], [8.75, 0.505, 11.403], [9.022, 1.972, 12.058], [1.489, 8.535, 11.615], [5.403, 3.307, 6.802], [3.148, 7.397, 8.007], [1.824, 9.548, 8.331], [3.17, 6.574, 6.602], [3.683, 3.306, 8.78], [4.172, 9.455, 9.397], [4.998, 9.725, 12.025], [7.862, 4.918, 13.576], [0.156, 2.06, 12.143], [3.111, 2.693, 10.118], [6.966, 5.484, 10.946], [0.199, 6.823, 6.352], [8.494, 9.266, 6.924], [4.538, 7.1, 5.873], [6.724, 8.22, 5.352], [2.035, 1.478, 10.212], [3.848, 3.816, 13.062], [7.877, 6.436, 6.986], [0.592, 8.653, 8.918], [2.293, 3.861, 10.888], [10.077, 9.801, 9.401], [9.029, 0.409, 9.826], [0.381, 6.257, 12.898], [5.183, 10.286, 13.546], [7.638, 0.006, 9.162], [7.982, 5.813, 12.234], [0.654, 7.845, 12.797], [3.407, 5.007, 6.853], [8.854, 4.558, 8.781], [9.622, 5.838, 11.94], [5.357, 8.448, 6.291], [4.97, 7.183, 13.933], [4.016, 9.436, 6.633], [2.656, 1.5, 12.8], [8.147, 7.855, 6.142], [7.968, 3.675, 6.522], [6.979, 1.038, 6.815], [7.304, 10.127, 7.635], [1.463, 1.18, 11.734], [5.53, 5.934, 10.266], [5.223, 1.408, 13.401], [4.506, 4.257, 7.769], [0.11, 7.644, 7.754], [5.345, 5.358, 8.682], [5.461, 7.551, 10.41], [3.329, 9.028, 8.081], [9.567, 7.525, 5.374], [6.842, 2.643, 7.15], [8.345, 3.212, 11.179], [7.493, 0.181, 20.008], [3.072, 8.222, 11.547], [4.091, 2.264, 12.625], [4.408, 2.278, 11.028], [6.613, 7.176, 17.85], [4.254, 5.489, 11.158], [3.062, 4.775, 11.97], [10.506, 5.952, 14.472], [1.174, 10.102, 11.764], [10.999, 3.392, 23.752], [3.836, 8.925, 18.3], [0.728, 5.209, 19.933], [10.997, 10.082, 22.227], [5.747, 8.964, 21.939], [6.335, 2.602, 18.521], [6.106, 6.414, 19.71], [5.746, 6.242, 21.74], [5.748, 3.712, 21.93], [7.495, 3.393, 23.749], [11.017, 0.912, 18.018], [9.247, 8.968, 21.934], [5.536, 1.006, 19.632], [7.497, 4.831, 22.22], [11.0, 6.198, 23.692], [10.995, 0.949, 23.704], [10.145, 5.359, 16.984], [2.246, 8.962, 21.935], [2.226, 5.656, 17.709], [4.323, 7.414, 19.508], [2.246, 7.49, 23.324], [3.864, 10.239, 20.014], [5.883, 3.442, 16.673], [9.248, 3.717, 21.938], [1.587, 3.096, 17.397], [1.43, 0.493, 15.359], [3.758, 2.544, 15.803], [7.398, 8.969, 18.584], [5.755, 0.991, 21.743], [9.247, 6.245, 21.737], [3.994, 8.638, 23.754], [9.052, 9.909, 18.118], [3.155, 0.298, 17.512], [9.237, 3.138, 15.497], [8.805, 5.04, 15.385], [2.247, 2.243, 23.328], [10.641, 3.925, 18.56], [5.746, 7.492, 23.326], [7.382, 4.741, 16.868], [8.241, 1.955, 13.431], [10.999, 4.829, 22.22], [3.998, 6.196, 23.696], [2.252, 6.24, 21.738], [10.995, 8.64, 23.751], [3.997, 10.077, 22.226], [10.408, 10.261, 16.522], [7.496, 6.199, 23.695], [7.497, 8.641, 23.752], [9.248, 0.997, 21.743], [2.06, 1.088, 19.508], [2.249, 3.71, 21.934], [7.562, 7.36, 12.641], [3.998, 3.39, 23.751], [3.998, 4.828, 22.221], [9.246, 7.495, 23.322], [5.749, 2.245, 23.325], [4.0, 0.948, 23.695], [9.529, 0.934, 19.548], [2.243, 0.99, 21.746], [7.224, 4.751, 19.939], [5.295, 5.489, 16.007], [7.497, 10.083, 22.228], [1.066, 6.646, 16.214], [0.586, 10.295, 20.187], [6.435, 9.481, 14.196], [9.248, 2.244, 23.329], [3.97, 4.989, 20.086], [0.684, 2.467, 19.932], [7.502, 0.95, 23.703], [2.751, 5.15, 15.35], [2.042, 8.11, 18.589], [2.413, 6.422, 19.619], [2.529, 7.576, 14.942], [4.258, 3.994, 17.807], [4.26, 8.088, 16.456], [2.853, 4.067, 16.754], [3.928, 10.153, 14.718], [5.726, 10.002, 18.237], [8.912, 2.868, 18.849], [2.988, 0.959, 15.872], [10.665, 8.317, 16.341], [8.917, 0.477, 15.499], [4.033, 6.505, 15.308], [6.666, 7.716, 14.086], [3.853, 2.245, 19.681], [7.53, 3.513, 19.082], [3.469, 8.753, 15.266], [6.63, 6.241, 16.594], [7.508, 6.952, 15.429], [6.805, 2.103, 15.613], [4.071, 3.691, 19.308], [7.305, 7.89, 20.179]]}, "run_times": ["melt and quench of 2 cells with the learned potential PET-MAD, 64 runs (164 atoms): 3,076 to 6,267 s each on 4 vCPUs (AMD EPYC).", "r²SCAN relaxation, 128 runs (164 atoms): 103 to 547 s each on 16 vCPUs (AMD EPYC, Intel Xeon).", "HSE06 single point, 4 runs (164 atoms): 415 to 1,285 s each on 16 vCPUs (AMD EPYC, Intel Xeon)."]}